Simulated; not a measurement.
{"subject": "A step of wet etching: the Si–O bond of Si(OSiH₃)(OH)₂–OSiH₃, attacked in water by F⁻, with 1 further water molecule", "context": "The cluster is a free molecule that stands for one site of SiO₂, with no lattice to hold it. The etchant is met in ammonium fluoride and buffered HF. Clusters and etchants are crossed systematically, so this needn't be a workable etch, and one step's rate isn't a film's etch rate.", "cluster_smiles": "O[Si:1](O)(O[SiH3])[O:2][SiH3]", "etchant_smiles": "[F-:3]", "numbered_atoms": "1 is the centre, 2 leaves it, and 3 or an atom like it attacks. Protons on N, O, S and halogens are free to move, so the names are of the starting forms.", "total_charge": -1, "method": {"search": "A learned potential (OrbMol-v2), with a correction for the solvent that we fitted to DFT, searched at random for the complexes, intermediates and saddles, with protons passing directly or by way of the other molecules. It kept only paths on which the named etchant breaks the named bond, though a water may bind the centre too, and which leave the cluster's other bonds whole. So an attack by another of the molecules, on another bond or on a capping group may be faster. Most of that search ran on a quicker network that we taught to copy the potential, which then refined the lowest. All structures are closed shells, so no path by way of radicals, or of the solid's own electrons and holes, was searched.", "structures_and_vibrations": "B3LYP-D4 in PySCF, in a C-PCM continuum of water with SMD's radii (but at least 2 Å for metals), then converged the lowest candidates, followed each saddle downhill to both its ends by relaxations in short steps, and gave the vibrations, by differences of its forces. Its basis is def2-SVP on H to F, and def2-TZVP on heavier atoms without the main groups' f functions, with diffuse functions on N, chalcogens and halogens. Every structure, vibration and energy here is from DFT or beyond. ", "energies": "Final energies are single points by PySCF, in the def2-TZVPD basis with density fitting, in SMD's continuum of water at 25 °C, with SMD18's radii for Br and I and at least 2 Å for each metal. Elements past Kr have def2's scalar-relativistic core potentials, and there is no other relativity, no spin–orbit coupling and no counterpoise correction. The second continuum is C-PCM, with 1.2 times the van der Waals radii (1.32 Å for H, and at least 2.4 Å for metals) and no surface tensions. The values in a vacuum are on the same structures. There most ions with two or more negative charges don't bind their last electrons, which only the basis holds in. CCSD(T) is a composite estimate of its basis limit in a vacuum, with ωB97M-V's solvation energy added: Hartree–Fock in quadruple zeta, MP2's correlation extrapolated from triple and quadruple zeta (both by PySCF), and Psi4's DLPNO-CCSD(T) less its local MP2 in triple zeta, with its normal cut-offs, but for a tight one on pairs and looser ones on triples. The bases are jun-cc-pV(n+d)Z for H, B to F and Al to Cl, cc-pwCVnZ for the d block, and aug-cc-pwCVnZ less its highest diffuse shell for the heavier p block, with core potentials from Cu on. The d block's outer cores and the heavier p block's d shells are correlated, and other cores are frozen. On 14 small reactions of ours, the local approximation was 0.014 eV (0.6% of their mean size) from canonical CCSD(T) on average, and at most 0.04 eV (3%), and bound every complex a little too weakly.", "charges_and_bond_orders": "Charges, Wiberg's bond orders (both in intrinsic atomic orbitals) and frontier levels are ωB97M-V's in SMD. Atoms are numbered by their lines in that point's own structure, and angles are in degrees.", "free_energies": "A free energy adds to each method's energy the zero-point and thermal terms of a rigid rotor and harmonic oscillator, with Grimme's free-rotor entropy for soft modes, at 1 mol/L. Each state is the lowest arrangement that was found for it, with no symmetry number or entropy of conformers, so values are for one bond. Changes of conformer and of hydrogen bonds, the moves of protons away from an intermediate's centre or within the reactants' and products' complexes, and a metal's uptake of water are all taken to be fast.", "barriers_and_rates": "The barrier is the largest rise in free energy along the path, from the separate reactants, their complex, or any intermediate that is reached before that rise's top. B3LYP-D4, with estimated thermal terms, judges which minima off the path are so reached. But where such a minimum seemed deep enough to raise the barrier, and its way in lay within about 30 kJ/mol of that top, ωB97M-V at 25 °C settles it for all methods. Every method's barrier is along the path that is lowest by ωB97M-V, which needn't be its own lowest. Rates are Eyring's, with no tunnelling or recrossing. The continuum is that of pure water at 25 °C at every temperature, which is a rough stand-in for a hot or concentrated bath, and its own entropy is counted in the energy. Bringing molecules together costs a gas's entropy here, so a barrier from the separate reactants probably grows too fast with temperature, by roughly 15 kJ/mol in 100 K, and these rates give no reliable activation energy."}, "known_errors": "These calculations missed their check against measurements, in every method. On 31 measured rates of molecules in water, ωB97M-V's barriers are 13 kJ/mol (17%) off on average, which is over a hundredfold in rate. It orders 49 of 53 clearly different pairs of molecules' rates rightly, but its differences are about as far off as the measured ones are large. Against 19 etch rates of Si, Ge and their compounds, each taken as one site's barrier, it's 27 kJ/mol (30%) off, and orders only 16 of 21 clear pairs rightly, so it doesn't predict selectivities. Its 22 activation energies are 30 kJ/mol (51%) too low on average. No molecule tested an oxidation, fluoride's attack on Si, or any bond of Si or Ge but Si–O, and nothing tested HfO₂, ZrO₂, a low-k film or any III–V compound but AlN. For Si–O bonds, ωB97M-V's barriers are 13 kJ/mol (19%) too high on average for four methylsiloxanes with H₃O⁺ and OH⁻, but 30 (30%) too low against six etch rates of silica. The continuum alone hydrates a small ion too weakly, so with few waters the separate reactants lie too high, by tens of kJ/mol where there are none, and the levels above them are too low. The barrier can still be much higher, with so little water to carry a proton or hydrate the group that leaves. In our own tests, three new searches in place of the one, with an earlier and less thorough way of following them up, moved 102 barriers by 4 kJ/mol (6%) on average, 13 of them by over 10, and by at most 26. Converging and vibrating the structures again in a triple-zeta basis on every atom moved 21 smaller cases' barriers by 1.2 kJ/mol (1.4%) on average, and by at most 4. The forces leave out the grid's response. Adding it, on a finer grid, moved 34 structures' free energies by 0.3 kJ/mol on average (0.4% of a typical barrier), and by at most 3.", "separate_reactants": {"about": "The zero of every level is the cluster alone at 1 mol/L, and the etchant together with its waters at 1 mol/L, each in the continuum.", "cluster": {"centre": "Si2", "centre's_charge": 1.96, "centre's_neighbours": [{"atoms": "Si2–O6", "group": "O(Si), which leaves", "length_ang": 1.619, "bond_order": 0.73, "charge": -1.02, "hydrogen_bonds_accepted": 0}, {"atoms": "Si2–O1", "group": "OH", "length_ang": 1.633, "bond_order": 0.76, "charge": -0.91, "hydrogen_bonds_accepted": 0, "angle_from_the_leaving_atom": 105}, {"atoms": "Si2–O3", "group": "OH", "length_ang": 1.636, "bond_order": 0.75, "charge": -0.91, "hydrogen_bonds_accepted": 0, "angle_from_the_leaving_atom": 112}, {"atoms": "Si2–O4", "group": "O(Si)", "length_ang": 1.619, "bond_order": 0.72, "charge": -1.02, "hydrogen_bonds_accepted": 0, "angle_from_the_leaving_atom": 111}], "highest_filled_eV": -11.099, "lowest_empty_eV": 0.637, "imaginary_modes_counted_as_real_per_cm": ["16i"]}, "etchant_with_its_waters": {"molecules": "F⁻ + H₂O", "highest_filled_eV": -10.599}}, "mechanism": "associative: the centre takes a new group, and the bond breaks afterwards", "lowest_path_found": [{"point": "the reactants' complex", "molecules": "Si₃H₈O₄ + F⁻ + H₂O", "free_energy_at_25_C_kJ_per_mol": {"ωB97M-V": -16.9, "PBE0-D3(BJ)": -21.5, "r²SCAN-D4": -26.9, "LC-ωPBE-D3(BJ)": -13.5, "CCSD(T)": -15.6, "ωB97M-V in C-PCM": -20.6}, "energy_without_thermal_terms_by_ωB97M-V_kJ_per_mol": -65.6, "centre": "Si2", "centre's_charge": 1.93, "centre's_neighbours": [{"atoms": "Si2–O6", "group": "O(Si), which leaves", "length_ang": 1.628, "bond_order": 0.71, "charge": -1.02, "hydrogen_bonds_accepted": 0}, {"atoms": "Si2–O1", "group": "OH", "length_ang": 1.634, "bond_order": 0.76, "charge": -0.95, "hydrogen_bonds_accepted": 0, "angle_from_the_leaving_atom": 107}, {"atoms": "Si2–O3", "group": "OH", "length_ang": 1.616, "bond_order": 0.81, "charge": -0.97, "hydrogen_bonds_accepted": 0, "angle_from_the_leaving_atom": 109}, {"atoms": "Si2–O4", "group": "O(Si)", "length_ang": 1.641, "bond_order": 0.69, "charge": -1.03, "hydrogen_bonds_accepted": 0, "angle_from_the_leaving_atom": 108}], "imaginary_modes_counted_as_real_per_cm": ["5i"]}, {"point": "saddle 1", "what": "Between the two ends of its descents, Si2–F8 forms.", "unstable_mode_per_cm": "148i", "that_mode_mostly_changes": ["Si2–F8"], "free_energy_at_25_C_kJ_per_mol": {"ωB97M-V": 2.2, "PBE0-D3(BJ)": 10.7, "r²SCAN-D4": -2.3, "LC-ωPBE-D3(BJ)": 13.8, "CCSD(T)": 7.6, "ωB97M-V in C-PCM": 2.4}, "energy_without_thermal_terms_by_ωB97M-V_kJ_per_mol": -59.1, "centre": "Si2", "centre's_charge": 1.9, "centre's_neighbours": [{"atoms": "Si2–O6", "group": "O(Si), which leaves", "length_ang": 1.648, "bond_order": 0.68, "charge": -1.02, "hydrogen_bonds_accepted": 0}, {"atoms": "Si2–O1", "group": "OH", "length_ang": 1.654, "bond_order": 0.73, "charge": -0.92, "hydrogen_bonds_accepted": 0, "angle_from_the_leaving_atom": 118}, {"atoms": "Si2–O3", "group": "OH", "length_ang": 1.646, "bond_order": 0.75, "charge": -0.92, "hydrogen_bonds_accepted": 0, "angle_from_the_leaving_atom": 116}, {"atoms": "Si2–O4", "group": "O(Si)", "length_ang": 1.671, "bond_order": 0.64, "charge": -1.04, "hydrogen_bonds_accepted": 0, "angle_from_the_leaving_atom": 100}, {"atoms": "Si2–F8", "group": "F", "length_ang": 2.224, "bond_order": 0.21, "charge": -0.69, "hydrogen_bonds_accepted": 1, "angle_from_the_leaving_atom": 81}]}, {"point": "intermediate 1", "what": "an adduct", "molecules": "Si₃H₈O₄F⁻ + H₂O", "free_energy_at_25_C_kJ_per_mol": {"ωB97M-V": -16.9, "PBE0-D3(BJ)": -8.4, "r²SCAN-D4": -19.6, "LC-ωPBE-D3(BJ)": -7.1, "CCSD(T)": -16.6, "ωB97M-V in C-PCM": -15.0}, "energy_without_thermal_terms_by_ωB97M-V_kJ_per_mol": -75.0, "centre": "Si2", "centre's_charge": 1.89, "centre's_neighbours": [{"atoms": "Si2–O6", "group": "O(Si), which leaves", "length_ang": 1.747, "bond_order": 0.53, "charge": -1.02, "hydrogen_bonds_accepted": 1}, {"atoms": "Si2–O1", "group": "OH", "length_ang": 1.68, "bond_order": 0.7, "charge": -0.93, "hydrogen_bonds_accepted": 0, "angle_from_the_leaving_atom": 91}, {"atoms": "Si2–O3", "group": "OH", "length_ang": 1.68, "bond_order": 0.7, "charge": -0.92, "hydrogen_bonds_accepted": 0, "angle_from_the_leaving_atom": 90}, {"atoms": "Si2–O4", "group": "O(Si)", "length_ang": 1.679, "bond_order": 0.64, "charge": -1.02, "hydrogen_bonds_accepted": 0, "angle_from_the_leaving_atom": 91}, {"atoms": "Si2–F8", "group": "F", "length_ang": 1.773, "bond_order": 0.45, "charge": -0.66, "hydrogen_bonds_accepted": 0, "angle_from_the_leaving_atom": 179}]}, {"point": "saddle 2", "what": "Between the two ends of its descents, Si2–O6 breaks.", "unstable_mode_per_cm": "176i", "that_mode_mostly_changes": ["Si2–O6"], "free_energy_at_25_C_kJ_per_mol": {"ωB97M-V": 28.8, "PBE0-D3(BJ)": 31.3, "r²SCAN-D4": 19.5, "LC-ωPBE-D3(BJ)": 40.3, "CCSD(T)": 29.8, "ωB97M-V in C-PCM": 26.4}, "energy_without_thermal_terms_by_ωB97M-V_kJ_per_mol": -30.8, "centre": "Si2", "centre's_charge": 1.95, "centre's_neighbours": [{"atoms": "Si2–O6", "group": "O(Si), which leaves", "length_ang": 2.383, "bond_order": 0.2, "charge": -1.07, "hydrogen_bonds_accepted": 1}, {"atoms": "Si2–O1", "group": "OH", "length_ang": 1.632, "bond_order": 0.77, "charge": -0.93, "hydrogen_bonds_accepted": 0, "angle_from_the_leaving_atom": 85}, {"atoms": "Si2–O3", "group": "OH", "length_ang": 1.644, "bond_order": 0.75, "charge": -0.92, "hydrogen_bonds_accepted": 0, "angle_from_the_leaving_atom": 77}, {"atoms": "Si2–O4", "group": "O(Si)", "length_ang": 1.634, "bond_order": 0.69, "charge": -1.02, "hydrogen_bonds_accepted": 0, "angle_from_the_leaving_atom": 84}, {"atoms": "Si2–F8", "group": "F", "length_ang": 1.647, "bond_order": 0.56, "charge": -0.62, "hydrogen_bonds_accepted": 0, "angle_from_the_leaving_atom": 174}]}, {"point": "the products' complex", "molecules": "Si₂H₅O₃F + SiH₃O⁻ + H₂O", "free_energy_at_25_C_kJ_per_mol": {"ωB97M-V": 2.3, "PBE0-D3(BJ)": -4.7, "r²SCAN-D4": -14.4, "LC-ωPBE-D3(BJ)": 10.0, "CCSD(T)": 0.4, "ωB97M-V in C-PCM": 1.6}, "energy_without_thermal_terms_by_ωB97M-V_kJ_per_mol": -49.2, "centre": "Si2", "centre's_charge": 1.98, "centre's_neighbours": [{"atoms": "Si2–O6", "group": "O(Si), which leaves", "length_ang": 3.457, "bond_order": 0, "charge": -1.07, "hydrogen_bonds_accepted": 2}, {"atoms": "Si2–O1", "group": "OH", "length_ang": 1.608, "bond_order": 0.83, "charge": -0.98, "hydrogen_bonds_accepted": 0}, {"atoms": "Si2–O3", "group": "OH", "length_ang": 1.621, "bond_order": 0.78, "charge": -0.95, "hydrogen_bonds_accepted": 0}, {"atoms": "Si2–O4", "group": "O(Si)", "length_ang": 1.626, "bond_order": 0.71, "charge": -1.03, "hydrogen_bonds_accepted": 0}, {"atoms": "Si2–F8", "group": "F", "length_ang": 1.615, "bond_order": 0.61, "charge": -0.59, "hydrogen_bonds_accepted": 0}]}], "barrier": {"at_25_C_kJ_per_mol": {"ωB97M-V": 45.7, "PBE0-D3(BJ)": 52.8, "r²SCAN-D4": 46.4, "LC-ωPBE-D3(BJ)": 53.9, "CCSD(T)": 46.5, "ωB97M-V in C-PCM": 47.0}, "range_over_the_methods_kJ_per_mol": 8.2, "that_range_as_percent_of_ωB97M-V's_barrier": 18, "by_ωB97M-V_it_runs": "from the reactants' complex to saddle 2", "its_parts_by_ωB97M-V_kJ_per_mol": {"energy_in_a_vacuum": 3.8, "the_continuum": 30.9, "zero_point_energy": 2.5, "thermal_enthalpy": -3.6, "minus_T_times_entropy": 12.2}, "the_same_rise_by_the_structures'_B3LYP-D4_kJ_per_mol": 66.6}, "rates": [{"celsius": 25, "barrier_by_ωB97M-V_kJ_per_mol": 45.7, "log10_of_the_rate_per_second_with_1_mol_per_L_of_etchant": {"ωB97M-V": 4.8, "PBE0-D3(BJ)": 3.5, "r²SCAN-D4": 4.7, "LC-ωPBE-D3(BJ)": 3.4, "CCSD(T)": 4.7, "ωB97M-V in C-PCM": 4.6}, "log10_of_the_dilute_rate_constant_from_the_separate_reactants_by_ωB97M-V_L_per_mol_s": 7.7}, {"celsius": 80, "barrier_by_ωB97M-V_kJ_per_mol": 47.2, "log10_of_the_rate_per_second_with_1_mol_per_L_of_etchant": {"ωB97M-V": 5.9, "PBE0-D3(BJ)": 4.8, "r²SCAN-D4": 5.8, "LC-ωPBE-D3(BJ)": 4.7, "CCSD(T)": 5.9, "ωB97M-V in C-PCM": 5.7}}], "net_reaction": {"about": "That bond's reaction with the neutral reagent, between separate molecules in the continuum with no explicit water, each at 1 mol/L but for water, which is pure. Against eight measured equilibria, ωB97M-V's net reactions are 28 kJ/mol (109%) too favourable for the four in which HF replaces a borate's OH, and 6 (47%) off on average for the rest. Against the NBS tables (Wagman et al., J. Phys. Chem. Ref. Data 11, Suppl. 2, 1982), ωB97M-V in SMD hydrates a lone HF 14 kJ/mol (43%) too weakly, and a water 4 kJ/mol (16%) too strongly, which by itself makes the side with HF too high.", "smiles": "F + O[Si](O)(O[SiH3])O[SiH3] >> O[SiH3] + O[Si](O)(F)O[SiH3]", "free_energy_at_25_C_kJ_per_mol": {"ωB97M-V": -26.8, "PBE0-D3(BJ)": -24.6, "r²SCAN-D4": -29.7, "LC-ωPBE-D3(BJ)": -23.0, "CCSD(T)": -25.6, "ωB97M-V in C-PCM": -24.1}, "energy_without_thermal_terms_by_ωB97M-V_kJ_per_mol": -21.8}, "starts_in_the_search": 10654, "series": ["Si–OSiH₃, with OH or OSiH₃ on the centre, in which what changes is the number of OSiH₃ groups on the centre", "Si(OSiH₃)–OSiH₃, with OH or F on the centre, in which what changes is the number of F groups on the centre", "Si(OSiH₃)(OH)₂–OSiH₃ with each etchant"], "structures_ang": {"the separate cluster": ["O -2.441 0.734 0.450", "Si -0.810 0.674 0.385", "O -0.113 2.071 0.872", "O -0.294 0.429 -1.129", "Si 0.935 0.482 -2.228", "O -0.396 -0.566 1.340", "Si 0.429 -1.984 1.510", "H -2.897 1.464 0.005", "H -0.295 2.407 1.763", "H 0.892 1.777 -2.947", "H 2.237 0.339 -1.533", "H 0.745 -0.633 -3.183", "H 1.373 -1.848 2.644", "H 1.174 -2.278 0.263", "H -0.540 -3.069 1.789"], "the reactants' complex": ["O -1.392 0.762 0.327", "Si -0.453 -0.470 -0.190", "O -0.753 -1.866 0.568", "O 1.130 -0.072 -0.015", "Si 2.176 1.197 0.036", "O -0.745 -0.661 -1.780", "Si -0.114 -0.637 -3.299", "F -1.072 -1.750 3.016", "O -1.676 0.722 2.996", "H -1.428 -0.252 3.096", "H -0.878 -1.851 1.592", "H 1.867 2.166 -1.044", "H 2.080 1.882 1.348", "H 3.547 0.667 -0.148", "H -0.124 -2.012 -3.853", "H 1.278 -0.125 -3.265", "H -0.949 0.244 -4.148", "H -1.518 0.840 1.313", "H -0.978 1.215 3.452"], "saddle 1": ["O 1.639 -1.213 -1.178", "Si 0.686 0.000 -0.580", "O -0.269 0.850 -1.618", "O 1.889 1.139 -0.354", "Si 2.395 2.083 0.881", "O 0.142 -0.136 0.970", "Si -1.038 -1.017 1.714", "F -0.812 -1.618 -0.864", "O -2.684 -0.564 -2.229", "H 1.092 -1.990 -1.377", "H -1.115 0.445 -1.896", "H 2.936 1.270 2.001", "H 3.473 2.964 0.369", "H 1.294 2.932 1.406", "H -0.757 -2.471 1.735", "H -1.013 -0.548 3.127", "H -2.394 -0.741 1.188", "H -2.074 -1.113 -1.659", "H -3.391 -0.270 -1.636"], "intermediate 1": ["O 1.248 0.227 1.680", "Si -0.165 0.089 0.782", "O -1.310 -1.088 1.141", "O -0.463 1.193 -0.447", "Si -1.169 2.673 -0.520", "O 0.623 -1.001 -0.332", "Si 1.012 -0.785 -1.905", "F -0.968 1.181 1.926", "O 1.236 -3.420 0.773", "H 1.141 0.802 2.451", "H -1.947 -0.793 1.806", "H -0.468 3.668 0.330", "H -2.601 2.627 -0.132", "H -1.081 3.121 -1.933", "H -0.179 -0.652 -2.784", "H 1.757 -1.998 -2.338", "H 1.894 0.390 -2.126", "H 1.002 -2.542 0.382", "H 0.436 -3.695 1.244"], "saddle 2": ["O 0.024 2.169 0.493", "Si -0.983 0.960 0.925", "O -0.969 0.330 2.444", "O -1.488 -0.042 -0.263", "Si -1.808 -0.192 -1.867", "O 0.972 -0.403 0.919", "Si 0.947 -1.864 0.236", "F -2.336 1.880 1.110", "O 2.659 1.424 0.290", "H 0.982 1.979 0.358", "H -0.179 -0.238 2.521", "H -2.046 -1.623 -2.158", "H -3.022 0.589 -2.215", "H -0.668 0.305 -2.674", "H 0.781 -1.829 -1.251", "H -0.150 -2.736 0.758", "H 2.223 -2.607 0.481", "H 2.938 1.304 -0.630", "H 2.121 0.595 0.521"], "the products' complex": ["O -0.531 1.725 0.235", "Si 1.017 1.587 -0.178", "O 1.278 1.273 -1.747", "O 1.820 0.513 0.742", "Si 1.868 -0.318 2.163", "O -1.908 -0.223 -0.514", "Si -1.783 -1.617 0.290", "F 1.718 3.012 0.113", "O -0.754 -0.027 -2.856", "H -1.154 0.921 -0.045", "H 0.544 0.803 -2.245", "H 0.532 -0.313 2.805", "H 2.289 -1.709 1.880", "H 2.854 0.325 3.064", "H -2.453 -2.746 -0.428", "H -2.394 -1.558 1.654", "H -0.360 -2.038 0.495", "H -1.304 0.527 -3.430", "H -1.280 -0.138 -1.999"]}, "run_times": ["search by a learned potential (OrbMol-v2) plus a model of solvation, 3 runs (11 to 19 atoms): 97 to 902 s each on 16 vCPUs (AMD EPYC).", "convergence of saddles, with the descents to their ends, by B3LYP-D4 in C-PCM water, in PySCF, 2 runs (19 atoms): 418 to 424 s each on 8 vCPUs (Intel Xeon).", "relaxation of the lowest candidates by B3LYP-D4 in C-PCM water, in PySCF, 3 runs (19 atoms): 211 to 262 s each on 8 vCPUs (AMD EPYC).", "vibrations by B3LYP-D4 in C-PCM water, in PySCF, 6 runs (15 to 19 atoms): 145 to 440 s each on 16 vCPUs (AMD EPYC, Intel Xeon).", "relaxation of the lowest candidates by B3LYP-D4 in C-PCM water, in PySCF, 5 runs (2 to 15 atoms): 12 to 315 s each on 4 vCPUs (AMD EPYC, Intel Xeon).", "search by a learned potential (OrbMol-v2) plus a model of solvation, 3 runs (2 to 6 atoms): 11 to 18 s each on 4 vCPUs (AMD EPYC).", "vibrations by B3LYP-D4 in C-PCM water, in PySCF, 4 runs (2 to 11 atoms): 7 to 245 s each on 4 vCPUs (AMD EPYC).", "def2-TZVPD single points in PySCF, in four functionals in SMD water, and in ωB97M-V also in C-PCM and a vacuum, 10 runs (2 to 19 atoms): 11 to 609 s each on 4 vCPUs (AMD EPYC, Intel Xeon)."]}